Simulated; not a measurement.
{"formula": "NaPr(SeO4)2", "space_group": "P-1", "property": "electronic permittivity and Born charges", "method": {"name": "HSE06 perturbation theory, with the ions held, on the structure from r²SCAN", "program": "our DFT code", "known_error": "In our tests of HSE06 on 19 crystals without moments, the electronic permittivity was typically 2% from the measured one, and at worst 35% too low, but no tested crystal had 4f in the core."}, "notes": ["The indices and the reflectance, at normal incidence, hold well below the gap and above the vibrations, and the polarisability is by Clausius and Mossotti's relation. A single permittivity is a mean over directions, and the single index and the reflectance follow from the mean electronic permittivity. The principal indices are listed lowest first, and the birefringence is their spread.", "Tensors have x along a and y in the plane of a and b, and a Born tensor is that of the atom at its site's listed position, with a row for each direction of the field. An element's sites are numbered in the structure's order.", "The structure's stability wasn't tested in HSE06.", "The remaining notes are on the crystal's structure and ground state.", "Pr is calculated as trivalent, with its 4f electrons held in the core, so their moment and levels are left out. Its PAW file is pslibrary's, regenerated with an added f projector that was set by agreement with VASP.", "Pr's filled 4f level can really lie above the anions' bands, and narrow the gap greatly.", "The gap in r²SCAN is usually too narrow, unless a real 4f level lies inside it."], "caution": "Some of these results are doubtful; see the notes after them.", "values": {"electronic_permittivity": 2.82, "refractive_index": 1.68, "principal_refractive_indices": [1.658, 1.666, 1.718], "birefringence": 0.061, "reflectance_below_the_gap": 0.064, "electronic_polarisability_Å3_per_formula_unit": 15.4, "electronic_permittivity_tensor": [[2.95, 0.02, 0.02], [0.02, 2.76, -0.01], [0.02, -0.01, 2.76]], "born_charges_e": [{"site": "Na", "mean": 1.22, "tensor": [[1.3, -0.05, -0.02], [0.01, 1.23, 0], [-0.05, 0.05, 1.12]]}, {"site": "Pr", "mean": 4.15, "tensor": [[4.24, 0.24, 0], [-0.06, 4.19, 0.14], [0.25, -0.2, 4.02]]}, {"site": "Se1", "mean": 3.22, "tensor": [[4.15, 0.19, -0.12], [0.17, 2.71, -0.25], [-0.22, -0.15, 2.8]]}, {"site": "Se2", "mean": 3.59, "tensor": [[3.08, -0.12, 0.11], [0.2, 3.94, -0.08], [-0.05, 0.26, 3.73]]}, {"site": "O1", "mean": -1.45, "tensor": [[-2.02, -0.22, -0.1], [-0.27, -1.39, -0.07], [-0.05, -0.04, -0.93]]}, {"site": "O2", "mean": -1.42, "tensor": [[-2.0, 0.1, 0], [0.2, -1.34, -0.01], [0.07, -0.05, -0.92]]}, {"site": "O3", "mean": -1.32, "tensor": [[-1.71, 0.07, -0.19], [0.06, -0.87, 0.14], [-0.22, 0.13, -1.38]]}, {"site": "O4", "mean": -1.56, "tensor": [[-1.15, 0.09, 0.24], [0.06, -1.02, -0.09], [0.21, -0.04, -2.49]]}, {"site": "O5", "mean": -1.53, "tensor": [[-1.27, -0.13, -0.46], [-0.17, -1.2, -0.35], [-0.43, -0.41, -2.13]]}, {"site": "O6", "mean": -1.61, "tensor": [[-2.07, -0.19, 0.41], [-0.1, -1.14, 0.4], [0.39, 0.43, -1.63]]}, {"site": "O7", "mean": -1.66, "tensor": [[-1.31, -0.5, 0.1], [-0.74, -2.62, 0.31], [0.1, 0.27, -1.07]]}, {"site": "O8", "mean": -1.62, "tensor": [[-1.24, 0.53, 0.03], [0.63, -2.49, -0.16], [0.02, -0.26, -1.13]]}]}, "structure": {"cell": {"a": 6.611, "b": 7.158, "c": 7.382, "alpha": 80.85, "beta": 82.91, "gamma": 89.58}, "sites": [["Na", "2i", 0.0723, 0.1915, 0.2171], ["Pr", "2i", 0.3566, 0.694, 0.3009], ["Se", "2i", 0.1339, 0.3146, 0.7162], ["Se", "2i", 0.4274, 0.7856, 0.7883], ["O", "2i", 0.0058, 0.8534, 0.3381], ["O", "2i", 0.0327, 0.5161, 0.2613], ["O", "2i", 0.2575, 0.2443, 0.8932], ["O", "2i", 0.2725, 0.7972, 0.9784], ["O", "2i", 0.2859, 0.7865, 0.6201], ["O", "2i", 0.3213, 0.3871, 0.5481], ["O", "2i", 0.4096, 0.0356, 0.2593], ["O", "2i", 0.4358, 0.4052, 0.1812]], "relaxed_in": "r²SCAN", "starting_structure": "a calculated one from the Materials Project"}, "ground_state": {"method": "r²SCAN", "program": "our DFT code", "energy_above_hull_meV_per_atom": 0, "magnetic_order_without_4f_moments": "none"}, "notes_on_the_results": {"notes": ["The field's k-mesh was a little too coarse. So HSE06's response is corrected by two thirds of the change that r²SCAN shows from that mesh to a converged one, since HSE06's electronic permittivity changed by about that share in our tests. Uncorrected, the mean electronic permittivity is 2.81."]}, "run_times": {"this_property": ["Our DFT code, HSE06 single point (24 atoms, 8 k-points): 72 s on 16 vCPUs (Intel Xeon).", "Our DFT code, HSE06 DFPT permittivity and Born charges with their ground state (24 atoms, 8 k-points): 12 min on 16 vCPUs (Intel Xeon).", "Our DFT code, r²SCAN DFPT permittivity and Born charges with their ground state, 2 runs (24 atoms): 93 s (8 k-points) and 3.3 min (36 k-points, 4×4×4 k-mesh for the field's response in a reduced basis) on 16 vCPUs (AMD EPYC).", "Together these used 4.7 vCPU-hours."]}}